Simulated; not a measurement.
{"formula": "LiSrAuS2", "space_group": "P2/c", "property": "orbital make-up of the electronic states", "method": {"name": "r²SCAN, with Löwdin's projections of the states", "program": "our DFT code", "known_error": "In our tests on 61 crystals, our DFT code and VASP agreed within 0.05 eV on a centre and 1 point on a share nine times in ten, but another choice of orbitals often changes a share by 10 to 60% of itself, and typically moves a centre by 0.1 eV, or by 0.3 for an early metal's d and 0.7 for a metal's p."}, "notes": ["Our DFT code projects the states on free atoms' orbitals, made orthogonal by Löwdin's method, and our own script averages over energy, so counts and shares are approximate.", "A shell's centre is the mean energy of the middle 80% of its filled states, over all its element's atoms, and its marks are the means around their 10% and 90% points. Its count includes its share of the bonds, so a formally empty shell has one too.", "Energies are from the valence-band top, and states are counted down to −12 eV, or −17 for S 3p. A shell may have gaps between its marks, so its centre is a mean and needn't be a level. Weight in a distant band can pull a mark far out, and the centre too.", "The shares of the highest filled and the lowest empty state are means over any states that are degenerate with them. Those within 0.3 eV can differ, since a flatter band nearby can outweigh that state.", "The rest of the states lies in shells that aren't named, such as most elements' outer s, or in no orbital, as between the atoms. Most metals' empty p shells aren't projected on, so their neighbours' counts and shares take in part of that weight.", "The empty d shell of Sr is projected on for the shares, and not for the counts.", "The d shell of Sr is wide enough to take in part of the neighbours' states, so its weight in the filled states can be too high.", "These states are calculated without spin–orbit coupling, which would split Au 5d.", "The remaining notes are on the crystal's structure and ground state.", "The gap in r²SCAN is typically 20 to 30% too narrow, by our tests.", "With spin–orbit coupling a gap in r²SCAN is usually too narrow, so it needn't be nearer the real one than the gap without."], "structure": {"cell": {"a": 6.872, "b": 4.669, "c": 7.35, "beta": 105.21}, "sites": [["Li", "2e", 0, 0.4818, 0.25], ["Sr", "2f", 0.5, 0.8052, 0.25], ["Au", "2a", 0, 0, 0], ["S", "4g", 0.2665, 0.3105, 0.0301]], "relaxed_in": "r²SCAN", "starting_structure": "a calculated one from the Alexandria database"}, "values": {"filled_shells": {"Au 5d": {"electrons_per_atom": 9.5, "centre_eV": -3.42, "lower_mark_eV": -4.7, "upper_mark_eV": -1.4}, "S 3p": {"electrons_per_atom": 5.2, "centre_eV": -2.1, "lower_mark_eV": -4.7, "upper_mark_eV": -0.6}}, "shares_within_0.3_eV_of_the_valence_band_top_percent": {"S 3p": 76, "Au 5d": 18, "Sr 4d": 3, "the rest": 3}, "shares_within_0.3_eV_of_the_conduction_band_bottom_percent": {"Sr 4d": 63, "S 3p": 2, "the rest": 35}, "shares_of_the_highest_filled_state_percent": {"S 3p": 81, "Au 5d": 17, "Sr 4d": 1, "the rest": 1}, "shares_of_the_lowest_empty_state_percent": {"Sr 4d": 68, "S 3p": 1, "the rest": 31}}, "ground_state": {"method": "r²SCAN", "program": "our DFT code", "energy_above_hull_meV_per_atom": 37, "magnetic_order": "none"}, "run_times": {"this_property": ["Our DFT code, r²SCAN single point with density of states, 2 runs (10 atoms, 96 k-points, 864-point k-mesh for the density of states): 32 s each on 16 vCPUs (Intel Xeon).", "Of these, the runs added for the analysis of the shells (methods run: r²SCAN) used 8.5 vCPU-minutes.", "Of these, the runs added for the analysis of the band edges (methods run: r²SCAN) used 8.5 vCPU-minutes.", "A calculation may also rest on runs that weren't added for it."]}}